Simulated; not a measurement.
{"formula": "CsNaS", "space_group": "P4/nmm", "property": "dielectric response", "method": {"name": "r²SCAN perturbation theory for the field, and r²SCAN+rVV10 finite displacements for the vibrations, at 0 K", "program": "dft", "known_error": "In our tests against measurements, in r²SCAN, electronic permittivities of main-group and closed-shell compounds were typically 4% too high (65 crystals), and static ones under 20 were 4% off (85, mostly measured at room temperature)."}, "notes": ["The indices and the reflectance, at normal incidence, hold well below the gap and above the vibrations, and the polarisability is by Clausius and Mossotti's relation. A single permittivity is a mean over directions, and the single index and the reflectance follow from the mean electronic permittivity. The principal indices are listed lowest first, and the birefringence is their spread.", "Tensors have x along a and y in the plane of a and b, and a Born tensor is that of the atom at its site's listed position, with a row for each direction of the field.", "The listed frequencies are harmonic, at Γ and transverse, with each degenerate set given once. Stability away from Γ wasn't calculated.", "The remaining notes are on the crystal's structure and ground state.", "The gap in r²SCAN+rVV10 is typically 20 to 30% too narrow, by our tests."], "caution": "The crystal's structure or ground state is in some doubt; see the notes after the results.", "values": {"static_permittivity": 8.12, "electronic_permittivity": 3.6, "ionic_permittivity": 4.52, "refractive_index": 1.9, "principal_refractive_indices": [1.895, 1.895, 1.9], "birefringence": 0.005, "reflectance_below_the_gap": 0.096, "electronic_polarisability_Å3_per_formula_unit": 9.81, "static_permittivity_tensor": [[8.24, 0, 0], [0, 8.24, 0], [0, 0, 7.87]], "electronic_permittivity_tensor": [[3.59, 0, 0], [0, 3.59, 0], [0, 0, 3.61]], "born_charges_e": [{"site": "Cs", "mean": 1.21, "tensor": [[1.21, 0, 0], [0, 1.21, 0], [0, 0, 1.2]]}, {"site": "Na", "mean": 0.96, "tensor": [[0.99, 0, 0], [0, 0.99, 0], [0, 0, 0.92]]}, {"site": "S", "mean": -2.17, "tensor": [[-2.19, 0, 0], [0, -2.19, 0], [0, 0, -2.12]]}], "infrared_active_frequencies_cm-1": [82, 112, 198, 223], "permittivity_that_each_adds": [1.44, 0.96, 1.67, 0.46], "other_optical_frequencies_cm-1": [56, 71, 145, 159, 190, 216], "highest_polar_longitudinal_frequency_cm-1": 269}, "structure": {"origin_choice": 2, "cell": {"a": 4.763, "c": 7.806}, "sites": [["Cs", "2c", 0.25, 0.25, 0.3523], ["Na", "2a", 0.75, 0.25, 0], ["S", "2c", 0.25, 0.25, 0.8078]], "relaxed_in": "r²SCAN+rVV10", "starting_structure": "a measured one from the Crystallography Open Database"}, "ground_state": {"method": "r²SCAN+rVV10", "program": "dft", "energy_above_hull_meV_per_atom": 0, "magnetic_order": "none"}, "notes_on_the_results": {"notes": ["Of the 4.52 that the ions add to the mean permittivity, 1.67 comes from the vibration at 198 cm⁻¹ (kinetic energy 52% Na and 48% S), 1.44 from that at 82 cm⁻¹ (36% Na, 35% S and 29% Cs) and 0.96 from that at 112 cm⁻¹ (55% S, 28% Cs and 17% Na). The polar vibrations' mean frequency, weighted by what each adds and taken over inverse squares, is 115 cm⁻¹.", "The lowest optical vibration's kinetic energy is 99% Cs, and the highest one's 71% Na and 28% S.", "The structure's symmetry forbids piezoelectricity.", "The remaining notes are on the crystal's structure and ground state.", "Learned potentials relaxed some other structures of this formula and put them higher, and DFT didn't calculate them, so one may still be lower."]}, "run_times": {"this_property": ["r²SCAN+rVV10 finite-difference Γ-point phonons with their ground state (6 atoms, 75 k-points): 22 s on 16 vCPUs (Intel Xeon).", "r²SCAN DFPT permittivity and Born charges with their ground state (6 atoms, 75 k-points, further k-points of its own for the field's response): 17 s on 4 vCPUs (AMD EPYC).", "Together these used 7.0 vCPU-minutes."]}}